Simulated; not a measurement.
{"formula": "KF", "space_group": "Fm-3m", "property": "the elastic constants, and the bulk, shear and Young's moduli", "method": {"name": "small strains, starting from the crystal as relaxed in optB86b-vdW", "program": "VASP 6.6.1", "run_in": "optB86b-vdW", "as_run": ["VASP strained the relaxed crystal, in optB86b-vdW."], "in_general": "The cell is strained slightly along each independent direction, its atoms are relaxed, and the elastic constants are read from the stresses, in the ground state's own method and magnetic order. The moduli are Hill's means for a dense polycrystal at 0 K. They say how a perfect crystal gives at first, and nothing of when it yields or breaks. Our DFT code, VASP or ABINIT gives the forces and stresses, and our own scripts fit the constants to them. Outside our DFT code they also relax the atoms, and they correct VASP's stress for its cutoff."}, "notes": ["VASP strained the relaxed crystal, in optB86b-vdW."], "values": {"bulk_modulus_in_GPa": 34, "shear_modulus_in_GPa": 18, "Young's_modulus_in_GPa": 46}, "structure": {"cell": {"a": 5.324}, "sites": [["K", "4a", 0, 0, 0], ["F", "4b", 0.5, 0.5, 0.5]], "relaxed_in": "optB86b-vdW", "starting_structure": "a measured one from the Crystallography Open Database"}, "notes_on_the_results": {"notes": ["Elastic constants in GPa (atoms relaxed under strains of about 1%): C₁₁ = 75.9, C₁₂ = 12.6, C₄₄ = 12.5.", "A polycrystal, by Hill's mean: bulk modulus 33.7 GPa, shear modulus 18.3 GPa, Young's modulus 46.5 GPa, Poisson's ratio 0.27."]}, "run_times": {"this_calculation": ["The learned potential PET-OMat, finite-difference Hessian to precondition DFT's relaxation, 2 runs (2 atoms): 1 s each on 4 vCPUs (AMD EPYC).", "VASP, optB86b-vdW relaxation in a fixed cell for the elastic constants, 2 runs (2 atoms, 8×8×8 k-mesh, 1 step): 15 to 19 s each on 16 vCPUs (AMD EPYC).", "Together these used 9.2 vCPU-minutes."]}}